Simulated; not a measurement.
{"formula": "HgH2S", "space_group": "C2/m", "property": "spin–orbit splittings at the band edges", "method": {"name": "r²SCAN with spin–orbit coupling", "program": "dft", "known_error": "In our tests on 11 semiconductors with no atom heavier than tellurium, r²SCAN's split-off energies were typically 5% under the measured ones (in Carrier and Wei, arXiv:cond-mat/0403409), while its gaps are usually too narrow, and its spin splittings have had only one test against measurement (Sakano et al., arXiv:1205.3005)."}, "notes": ["The bands, and so the gap, were made self-consistent with spin–orbit coupling, with no atom moved.", "The crystal has an inversion, which with time reversal keeps every level twofold, so no band's spins are split.", "Coordinates of k are in the reciprocal axes of the conventional cell.", "The remaining notes are on the crystal's structure and ground state.", "The gap in r²SCAN+rVV10 is typically 20 to 30% too narrow, by our tests.", "With spin–orbit coupling a gap in r²SCAN+rVV10 is usually too narrow, so it needn't be nearer the real one than the gap without."], "structure": {"cell": {"a": 5.681, "b": 5.32, "c": 9.769, "beta": 91.18}, "sites": [["Hg", "4i", 0.2493, 0, 0.4149], ["H", "4i", 0.0884, 0, 0.7966], ["H", "4i", 0.2274, 0, 0.9804], ["S", "4i", 0.3082, 0, 0.8515]], "relaxed_in": "r²SCAN+rVV10", "starting_structure": "a calculated one from the Alexandria database"}, "values": {"r²SCAN_gap_without_the_coupling_eV": 1.45, "r²SCAN_gap_with_the_coupling_eV": 1.34, "valence_top_at": "near k = (0, 0.33, 0.5)", "conduction_bottom_at": "zone-boundary point k = (1, 0, 0)", "valence_spin_splitting_meV": 0, "valence_spin_splitting_coefficient_α_eV_Å": 0, "conduction_spin_splitting_meV": 0, "conduction_spin_splitting_coefficient_α_eV_Å": 0}, "ground_state": {"method": "r²SCAN+rVV10", "program": "dft", "energy_above_hull_meV_per_atom": 73, "magnetic_order": "none"}, "notes_on_the_results": {"notes": ["Without the coupling, neither edge is a threefold level that lies clear of the other bands, so no split-off energy is given.", "The remaining notes are on the crystal's structure and ground state.", "The crystal's relaxation began in space group P-1 with 8 atoms in the primitive cell, and ended within 0.03 Å of the higher symmetry of space group C2/m."]}, "run_times": {"this_property": ["r²SCAN single point, 2 runs (8 atoms): 5 s (60 k-points) and 20 s (256 k-points) on 4 vCPUs (Intel Xeon).", "r²SCAN single point with band energies (8 atoms, 60 k-points, bands at 227 k-points): 5 s on 16 vCPUs (Intel Xeon).", "r²SCAN single point with band energies (8 atoms, 60 k-points, bands at 22 k-points): 10 s on 4 vCPUs (Intel Xeon).", "r²SCAN+SOC single point with band energies (8 atoms, 60 k-points, with a search for the band edges over many further k-points): 14 s on 16 vCPUs (Intel Xeon).", "Together these used 7.4 vCPU-minutes."]}}